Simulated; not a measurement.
{"formula": "Fe2WSi", "space_group": "P4/mmm", "property": "optical response and colour of a metal", "method": {"name": "r²SCAN", "program": "dft", "known_error": "In our tests on 21 metals, its reflectance near 633 nm missed the measured one by 4 percentage points in the median, but by 19 to 28 in copper, TiN and AuAl₂, and in an earlier test by 38 in VN."}, "notes": ["The spectrum is that of independent particles, without local fields or spin–orbit coupling. The free electrons' damping isn't calculated, but taken as 0.1 eV. The transitions between bands are smeared by 0.1 eV, and their lifetimes, which would smooth peaks and dips, are left out.", "A reflectance is a flat surface's at normal incidence, and the colour is that of its mirror reflection in daylight. They and ε are means over polarisations. The film is free-standing and has that mean ε, and the sunlight is AM1.5G. The sphere is far smaller than the wavelength, and a value for a range is a mean over photon energy.", "These are the figures of the magnetic order that is given, and can change much with that order. The plasma energy and colour can be far off if the moments are false.", "The lowest plasmon is taken as the first energy at which ε₁ rises through zero with an ε₂ under 2, or under 5 if that zero is sharp. The strongest peak of energy loss can lie far higher. Over 8 eV ε₁ often grazes zero, so the plasmon can be many eV wide, and another zero could have counted. Its energy hasn't been tested against measurement.", "The remaining notes are on the crystal's structure and ground state.", "r²SCAN puts the magnetic metals Cr, Fe and Co too low in energy beside many of their compounds, so one that has been made can seem unstable, most of all where that element is among its competing phases.", "r²SCAN can give a metal moments that are too large, or that the real one lacks, and can choose the wrong order."], "structure": {"cell": {"a": 2.904, "c": 5.847}, "sites": [["Fe", "2g", 0, 0, 0.2719], ["W", "1c", 0.5, 0.5, 0], ["Si", "1d", 0.5, 0.5, 0.5]], "relaxed_in": "r²SCAN", "starting_structure": "a calculated one from the Alexandria database"}, "values": {"unscreened_plasma_energy_of_free_electrons_eV": 3.72, "least_unscreened_plasma_energy_over_polarisations_eV": 2.87, "polarisation_of_plasmon_and_onset": "across c", "lowest_plasmon_eV": 22.52, "interband_onset_eV": null, "reflectance_percent": {"450 nm": 51, "550 nm": 54, "633 nm": 54, "650 nm": 53}, "permittivity_at_633_nm": {"ε1": 5.9, "ε2": 24}, "interband_ε2": {"0.5 eV": 32, "0.75 eV": 36, "1 eV": 45, "1.25 eV": 43, "1.5 eV": 33, "2 eV": 25, "3 eV": 16, "5 eV": 12}, "colour_CIELAB": {"L*": 78, "a*": -1, "b*": 3, "C*": 3}, "sunlight_absorbed_by_an_opaque_piece_percent": 43, "daylight_through_a_10_nm_film_percent": 19, "width_of_hyperbolic_range_eV": 0.0, "absorption_of_a_small_sphere_in_water_um2_per_um3": {"400 to 700 nm": 12, "700 to 1350 nm": 3.9}, "mean_interband_ε2_from_800_to_2500_nm": 39}, "ground_state": {"method": "r²SCAN", "program": "dft", "energy_above_hull_meV_per_atom": 163, "magnetic_order": "antiferromagnetic"}, "notes_on_the_results": {"notes": ["The free electrons' plasma energy is 3.72 eV (4.1 across c and 2.9 along c). The plasmon is given for light polarised across c, where the crystal conducts best. That polarisation's ε₁ first rises through zero at 0.54 eV, but with an ε₂ of 46 that is too damped to count as a plasmon. The lowest zero that is sharp, or has little loss, is the plasmon at 22.52 eV.", "Up to 8 eV, the mean ε₂ of the transitions between bands has a local peak of 50 at 1.1 eV. For light polarised across c, the ε₂ of the transitions between bands is already over 1 at 0.3 eV, the lowest energy that is looked at, so no onset is given. A clear window, in which it stays under 1 just above the plasmon, is looked for only where the plasmon lies under 5 eV.", "The absorption of a small sphere of it in water has no strong, clear peak between 0.5 and 5 eV, but rises to 43 μm² per μm³ by 5 eV. The sphere's plasmon needs ε₁ near −3.5 and a small ε₂.", "From 2.30 eV to 2.85 eV, ε₁ is negative for one polarisation and positive for another, and that is the widest of several such stretches. But to count as hyperbolic it has to be larger in size than ε₂ in both, and no such range is 0.05 eV wide. Within that stretch it comes nearest at 2.72 eV, where ε is 2.8 + 20i across c and −1.7 + 17i along c."]}, "run_times": {"this_property": ["r²SCAN single point with independent-particle optics (8 atoms, 864 k-points, 115 bands, k·p interpolation between the k-points, spin-polarised): 2.8 min on 4 vCPUs (AMD EPYC)."]}}